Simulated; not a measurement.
{"property": "hyperfine couplings of a paramagnetic defect, as ESR and ENDOR would see them", "host": "crystalline InGaZnO₄, with Ga and Zn ordered in rows", "formula": "InGaZnO4", "defect": "Sn on a site of Ga next to Zn on a site of Ga", "symbol": "Sn_Ga–Zn_Ga", "charge": 1, "spin_S": "1/2", "method": "Every coupling is calculated by DFT, and not measured, in the plane-wave PAW program VASP 6.6.1 (a patched build), with the tensors as in Szász, Hornos, Marsman and Gali (Phys. Rev. B 88, 075202). Each is under its method's name: the screened hybrid HSE06; DD-PBE0, an unscreened hybrid with a share of 1/ε∞ = 0.247 of exact exchange (with ε∞ from r²SCAN in our DFT code); the meta-GGA r²SCAN; or the GGA PBEsol. With less exact exchange a trapped carrier tends to spread further. The cell has 168 sites, on r²SCAN's lattice from our DFT code, with the Γ point alone, a cutoff of 405 eV and the PAW files Ga_d_GW, In_d, O, Sn_d_GW and Zn_GW. The starting structure and the spin came from an earlier search over sites, shapes and spins, in r²SCAN and HSE06 in our DFT code. HSE06 relaxed it at that spin, aiming at forces under 0.05 eV/Å. Each method was then made self-consistent at that one structure and spin, from HSE06's orbitals. The contact term includes VASP's perturbative term for the core's polarisation at O, which VASP finds with a GGA's potential in every method. It leaves out the frozen core's polarisation at Ga, In, Sn and Zn. The calculation is scalar-relativistic, with no spin–orbit coupling, and so has no g shift and no orbital term. It has no vibrations either. Nuclear spins, moments and abundances are from EasySpin's table, after Stone (IAEA INDC(NDS)-0658 and 0650). For Zn the quadrupole moment is from Stone's later table (INDC(NDS)-0833).", "lab_check": "For nuclei other than transition-metal guests' own, the method passed its check against 73 measured couplings of 45 centres: HSE06's median error in a coupling's size was 7%, with 65 within 30%. DD-PBE0's was 7%, r²SCAN's 10% and PBEsol's 19%. HSE06's median error in 16 measured quadrupole couplings' sizes was 8%, and 58 of 71 centres had the point group of their source's model. Signs weren't checked, and many of the measured values were read from abstracts or from others' tables. Another 8 measured centres have no finished calculation.", "known_error": "In tests in HSE06 on a few centres, the largest coupling of the atom with the most spin changed by up to 7% in a cell twice as large (5 centres, in SiC, AlN, Si₃N₄ and HfO₂), by up to 3% with a higher cutoff and finer grids (9 centres), and by under 1% when relaxed further (10). In the first two of those tests, weaker couplings changed by up to 11% and 6%. All of those were at the Γ point. For five more centres in smaller cells of InGaZnO₄, In₂O₃ and ZnO, three of them at a mean-value point, the higher cutoff and finer grids changed none by over 4%. In narrower gaps the spin reaches further, and the errors are larger: for Se⁺ in Si, in PBEsol, 512 sites on a mesh changed the nearest Si's coupling by about 20%, and a weaker one by over a factor of two. Each PAW file was tested on a few small radicals or free ions, against all-electron X2C in PySCF in the same functional, with the coupling's operator by our own code. Each isotope below has VASP's error in a for the worst test with s-like spin, and for the worst with pure p or d spin, whose a comes from polarisation alone, where there was such a test. Those errors are percentages of the all-electron HSE06 value, and a positive one lies on the side away from zero. With p or d spin, much of r²SCAN's and PBEsol's difference from HSE06 in a is this error in the core's treatment, so b and the atoms' spins compare the functionals more fairly. The field gradients weren't tested in that way. Quadrupole couplings of B, Zn, Ga, Ge and In may be somewhat off. Searching 61 defects again, with three times the random moves, found a lower state at 7 of their 183 stable charges (4%).", "definitions": "Couplings are for H = S·A·I, with the state's whole spin S, and include the sign of the isotope's magnetic moment. The isotropic part a is the contact term. The axial part b is half of the dipolar principal value of largest size, so an axial tensor has a + 2b along its axis and a − b across it. At g = 2, 28.0 MHz splits a line by 1 mT. Vzz is the electric field gradient's principal value of largest size, and η is |Vxx − Vyy|/|Vzz|. In the methods other than HSE06, b and Vzz are from the principal values whose axes lie nearest to HSE06's. An atom's spin is the net spin, in electrons, of all the space that is nearer to it than to any other atom, so a vacancy's is shared among its neighbours. The parts by angular momentum are those within its PAW sphere, which misses much of a diffuse orbital and can take in some of a neighbour's. Places are in Å from the defect's middle. They and the axes are in the Cartesian frame of the primitive cell below. A small v is a vacancy.", "structure_in_HSE06": {"in_words": "One Sn lies on a 5-fold site of Ga, with 5 O at 1.97 to 2.06 Å. One Zn lies on a 5-fold site of Ga, with 5 O at 1.95 to 2.31 Å. Those two atoms are 3.14 Å apart.", "atoms_as_element_x_y_z_spin": ["Sn -0.84 -0.42 1.26 0.00", "Zn 0.84 0.42 -1.26 0.00", "O 0.79 0.53 -3.21 0.02", "O 2.50 -0.53 -0.87 0.00", "O 0.83 0.61 1.03 0.02", "O -2.53 0.61 1.14 0.00", "O -0.80 -2.40 1.16 0.00", "O -0.90 -0.47 -0.80 0.00", "O -0.85 -0.43 3.28 0.00", "O 0.72 2.51 -1.02 0.79"]}, "spin_on_all_atoms_by_element": {"HSE06": {"Ga": -0.01, "In": 0.0, "O": 1.0, "Sn": 0.0, "Zn": 0.01}, "DD-PBE0": {"Ga": -0.01, "In": 0.0, "O": 1.0, "Sn": 0.0, "Zn": 0.01}, "r²SCAN": {"Ga": -0.01, "In": -0.01, "O": 0.95, "Sn": 0.0, "Zn": 0.07}, "PBEsol": {"Ga": -0.01, "In": 0.0, "O": 0.91, "Sn": 0.0, "Zn": 0.1}}, "isotopes": {"¹¹⁹Sn": {"I": "1/2", "γ/2π_MHz/T": -15.966, "natural_abundance_percent": 8.59, "tests_on_radicals": {"with s-like spin": {"all_electron_a_in_HSE06_MHz": -4108, "VASP's_error_percent": {"HSE06": -2, "r²SCAN": -3, "PBEsol": 4}}, "with pure p spin": {"all_electron_a_in_HSE06_MHz": -1134, "VASP's_error_percent": {"HSE06": -9, "r²SCAN": -22, "PBEsol": 8}}, "VASP's_error_in_b_in_HSE06_percent": 0}}, "⁶⁷Zn": {"I": "5/2", "γ/2π_MHz/T": 2.669, "Q_barn": 0.122, "natural_abundance_percent": 4.1, "tests_on_radicals": {"with s-like spin": {"all_electron_a_in_HSE06_MHz": 577, "VASP's_error_percent": {"HSE06": -2, "r²SCAN": -1, "PBEsol": 0}}, "VASP's_error_in_b_in_HSE06_percent": 3}}, "¹⁷O": {"I": "5/2", "γ/2π_MHz/T": -5.774, "Q_barn": -0.0256, "natural_abundance_percent": 0.038, "tests_on_radicals": {"with s-like spin": {"all_electron_a_in_HSE06_MHz": -275, "VASP's_error_percent": {"HSE06": 3, "r²SCAN": 15, "PBEsol": 6}}, "with pure p spin": {"all_electron_a_in_HSE06_MHz": -58.8, "VASP's_error_percent": {"HSE06": 5, "r²SCAN": 69, "PBEsol": 19}}, "VASP's_error_in_b_in_HSE06_percent": 2}}, "⁶⁹Ga": {"I": "3/2", "γ/2π_MHz/T": 10.248, "Q_barn": 0.171, "natural_abundance_percent": 60.108, "tests_on_radicals": {"with s-like spin": {"all_electron_a_in_HSE06_MHz": 1783, "VASP's_error_percent": {"HSE06": -1, "r²SCAN": -3, "PBEsol": 0}}, "with pure p spin": {"all_electron_a_in_HSE06_MHz": -310, "VASP's_error_percent": {"HSE06": 22, "r²SCAN": 31, "PBEsol": 5}}, "VASP's_error_in_b_in_HSE06_percent": -2}}, "¹¹⁵In": {"I": "9/2", "γ/2π_MHz/T": 9.386, "Q_barn": 0.77, "natural_abundance_percent": 95.71, "tests_on_radicals": {"with s-like spin": {"all_electron_a_in_HSE06_MHz": 3007, "VASP's_error_percent": {"HSE06": -3, "r²SCAN": 0, "PBEsol": 1}}, "with pure p spin": {"all_electron_a_in_HSE06_MHz": -489, "VASP's_error_percent": {"HSE06": -3, "r²SCAN": 2, "PBEsol": -2}}, "VASP's_error_in_b_in_HSE06_percent": 0}}}, "about_the_shells": "No symmetry was imposed on the runs. The approximate point group has those of the crystal's operations that keep the nearby atoms within 0.07 Å (0.2 Å in a flexible network, if its bonds match), and the main spins and their couplings within 15%, in HSE06 or on a mesh if one was run. Spins and tensors are averaged over it, since the supercell and its k-point often have less symmetry than the defect. Where they split like nuclei by more than that, the group found is too low. A shell is the nuclei of one element that lie about as far from the defect's middle and whose principal values match within about 5% of the largest, by symmetry or by chance. Its values are their mean, and its place, neighbours and axis are those of one of them. Only the defect's own atoms, those with the most spin and the most strongly coupled are given, and none that lies nearly as close to the defect's image in the next cell. The values are for one frozen structure, whose spin can be gathered on fewer atoms than ESR finds. A real centre that hops or tunnels between like distortions shows their average, and one on another of the host's sites may differ.", "approximate_point_group": "C1", "shells": [{"nucleus": "¹¹⁹Sn", "count": 1, "role": "the defect's own", "place_Å": "-0.84 -0.42 1.26", "from_the_nearest_atom_with_the_most_spin_Å": 4.03, "neighbours": "5 O at 1.97 to 2.06 Å", "spin_on_each_atom": {"HSE06": 0.0, "DD-PBE0": 0.0, "r²SCAN": -0.001, "PBEsol": 0.0}, "isotropic_a_MHz": {"HSE06": 19.7, "DD-PBE0": 19.4, "r²SCAN": 24.5, "PBEsol": 18.3}, "axial_b_MHz": {"HSE06": -0.48, "DD-PBE0": -0.49, "r²SCAN": -0.29, "PBEsol": -0.16}, "principal_values_in_HSE06_MHz": [20.4, 19.9, 18.7], "axis_of_b_in_HSE06": "0.77 0.47 -0.43"}, {"nucleus": "⁶⁷Zn", "count": 1, "role": "the defect's own", "place_Å": "0.84 0.42 -1.26", "from_the_nearest_atom_with_the_most_spin_Å": 2.11, "neighbours": "4 O at 1.95 to 2.11 Å", "spin_on_each_atom": {"HSE06": -0.003, "DD-PBE0": -0.003, "r²SCAN": 0.002, "PBEsol": 0.003}, "spin_in_its_sphere_in_HSE06": {"s": -0.003, "p": -0.004, "d": 0.005}, "isotropic_a_MHz": {"HSE06": -10.8, "DD-PBE0": -10.7, "r²SCAN": -10.6, "PBEsol": -7.94}, "axial_b_MHz": {"HSE06": -0.48, "DD-PBE0": -0.48, "r²SCAN": -0.7, "PBEsol": -0.6}, "principal_values_in_HSE06_MHz": [-11.8, -10.7, -10.0], "axis_of_b_in_HSE06": "0.99 -0.09 0.11", "quadrupole_coupling_eQVzz/h_MHz": {"HSE06": 17.4, "DD-PBE0": 17.5, "r²SCAN": 14.9, "PBEsol": 13.7}, "η_in_HSE06": 0.28}, {"nucleus": "¹⁷O", "count": 1, "role": "the one with the most spin in HSE06", "place_Å": "0.72 2.51 -1.02", "neighbours": "1 Ga at 1.94 Å and 2 Zn at 2.06 to 2.11 Å", "spin_on_each_atom": {"HSE06": 0.79, "DD-PBE0": 0.793, "r²SCAN": 0.546, "PBEsol": 0.397}, "spin_in_its_sphere_in_HSE06": {"s": 0.012, "p": 0.648}, "isotropic_a_MHz": {"HSE06": -53.5, "DD-PBE0": -52.6, "r²SCAN": -71.8, "PBEsol": -19.2}, "core's_part_of_a_in_HSE06_MHz": 104, "axial_b_MHz": {"HSE06": -120, "DD-PBE0": -121, "r²SCAN": -84.1, "PBEsol": -59.3}, "principal_values_in_HSE06_MHz": [-294, 67.0, 66.7], "axis_of_b_in_HSE06": "-0.10 -0.04 0.99", "quadrupole_coupling_eQVzz/h_MHz": {"HSE06": -12.2, "DD-PBE0": -12.2, "r²SCAN": -6.69, "PBEsol": -3.41}, "η_in_HSE06": 0.23}, {"nucleus": "⁶⁹Ga", "count": 1, "place_Å": "-0.97 3.44 -1.19", "from_the_nearest_atom_with_the_most_spin_Å": 1.94, "neighbours": "5 O at 1.85 to 2.15 Å", "spin_on_each_atom": {"HSE06": -0.011, "DD-PBE0": -0.01, "r²SCAN": -0.008, "PBEsol": -0.005}, "spin_in_its_sphere_in_HSE06": {"s": -0.004, "p": -0.009, "d": -0.001}, "isotropic_a_MHz": {"HSE06": -70.8, "DD-PBE0": -70.2, "r²SCAN": -59.2, "PBEsol": -45.3}, "axial_b_MHz": {"HSE06": -0.99, "DD-PBE0": -0.97, "r²SCAN": -0.97, "PBEsol": -0.48}, "principal_values_in_HSE06_MHz": [-72.8, -70.8, -68.9], "quadrupole_coupling_eQVzz/h_MHz": {"HSE06": 19.3, "DD-PBE0": 19.4, "r²SCAN": 14.5, "PBEsol": 12.3}, "η_in_HSE06": 0.85}, {"nucleus": "¹⁷O", "count": 1, "place_Å": "-0.84 3.34 0.95", "from_the_nearest_atom_with_the_most_spin_Å": 2.65, "neighbours": "2 Ga at 1.90 to 2.15 Å and 2 Zn at 1.97 to 2.02 Å", "spin_on_each_atom": {"HSE06": 0.052, "DD-PBE0": 0.051, "r²SCAN": 0.049, "PBEsol": 0.041}, "spin_in_its_sphere_in_HSE06": {"s": 0.002, "p": 0.048}, "isotropic_a_MHz": {"HSE06": -10.3, "DD-PBE0": -10.3, "r²SCAN": -7.7, "PBEsol": -2.63}, "core's_part_of_a_in_HSE06_MHz": 7.79, "axial_b_MHz": {"HSE06": -9.46, "DD-PBE0": -9.41, "r²SCAN": -8.79, "PBEsol": -6.96}, "principal_values_in_HSE06_MHz": [-29.2, -0.86, -0.79], "axis_of_b_in_HSE06": "0.70 -0.47 -0.54", "quadrupole_coupling_eQVzz/h_MHz": {"HSE06": -2.65, "DD-PBE0": -2.65, "r²SCAN": -2.46, "PBEsol": -2.35}, "η_in_HSE06": 0.75}, {"nucleus": "¹⁷O", "count": 1, "place_Å": "2.41 3.35 -3.18", "from_the_nearest_atom_with_the_most_spin_Å": 2.87, "neighbours": "1 Zn at 1.97 Å and 3 In at 2.17 to 2.19 Å", "spin_on_each_atom": {"HSE06": 0.042, "DD-PBE0": 0.041, "r²SCAN": 0.067, "PBEsol": 0.068}, "spin_in_its_sphere_in_HSE06": {"s": 0.001, "p": 0.039}, "isotropic_a_MHz": {"HSE06": -5.1, "DD-PBE0": -5.1, "r²SCAN": -10.1, "PBEsol": -5.05}, "core's_part_of_a_in_HSE06_MHz": 6.44, "axial_b_MHz": {"HSE06": -7.65, "DD-PBE0": -7.59, "r²SCAN": -11.5, "PBEsol": -11.1}, "principal_values_in_HSE06_MHz": [-20.4, 2.61, 2.49], "axis_of_b_in_HSE06": "-0.46 -0.24 0.86", "quadrupole_coupling_eQVzz/h_MHz": {"HSE06": -0.59, "DD-PBE0": -0.58, "r²SCAN": -1.12, "PBEsol": -1.26}, "η_in_HSE06": 0.31}, {"nucleus": "⁶⁷Zn", "count": 1, "place_Å": "0.86 2.51 1.51", "from_the_nearest_atom_with_the_most_spin_Å": 2.54, "neighbours": "4 O at 1.93 to 1.97 Å", "spin_on_each_atom": {"HSE06": 0.01, "DD-PBE0": 0.01, "r²SCAN": 0.025, "PBEsol": 0.029}, "spin_in_its_sphere_in_HSE06": {"s": -0.004, "p": -0.005, "d": 0.02}, "isotropic_a_MHz": {"HSE06": -17.1, "DD-PBE0": -17.0, "r²SCAN": -18.2, "PBEsol": -11.1}, "axial_b_MHz": {"HSE06": 2.15, "DD-PBE0": 2.15, "r²SCAN": 3.82, "PBEsol": 3.79}, "principal_values_in_HSE06_MHz": [-19.9, -18.6, -12.8], "axis_of_b_in_HSE06": "-0.07 0.00 1.00", "quadrupole_coupling_eQVzz/h_MHz": {"HSE06": -4.44, "DD-PBE0": -4.44, "r²SCAN": -4.5, "PBEsol": -4.22}, "η_in_HSE06": 0.51}, {"nucleus": "¹¹⁵In", "count": 1, "place_Å": "4.11 2.42 -4.19", "from_the_nearest_atom_with_the_most_spin_Å": 4.64, "neighbours": "6 O at 2.15 to 2.23 Å", "spin_on_each_atom": {"HSE06": 0.0, "DD-PBE0": 0.0, "r²SCAN": -0.001, "PBEsol": 0.0}, "spin_in_its_sphere_in_HSE06": {"s": -0.001, "d": 0.001}, "isotropic_a_MHz": {"HSE06": -17.7, "DD-PBE0": -17.0, "r²SCAN": -32.5, "PBEsol": -28.0}, "axial_b_MHz": {"HSE06": 0.44, "DD-PBE0": 0.44, "r²SCAN": 0.49, "PBEsol": 0.55}, "principal_values_in_HSE06_MHz": [-18.2, -18.1, -16.8], "axis_of_b_in_HSE06": "0.85 -0.15 -0.51", "quadrupole_coupling_eQVzz/h_MHz": {"HSE06": 186, "DD-PBE0": 186, "r²SCAN": 176, "PBEsol": 179}, "η_in_HSE06": 0.54}], "agreement_between_methods": {"about": "Each is against HSE06. The overlap is 1 − Σ|s − s′|/Σ(|s| + |s′|) over all atoms, and is 1 where their spins are the same. The counts and the mean are over the shells above that have a principal value of 5 MHz or more in HSE06, and the mean is of the changes' sizes, in the principal value whose axis lies nearest to that of HSE06's largest. DD-PBE0 has nearly HSE06's share of exact exchange in this host, so their agreement is little test.", "DD-PBE0": {"overlap_of_the_atoms'_spins": 1.0, "shells_with_the_same_sign_of_a": "8 of 8", "same_strongest_shell": true, "mean_change_in_the_largest_principal_value_percent": 1}, "r²SCAN": {"overlap_of_the_atoms'_spins": 0.75, "shells_with_the_same_sign_of_a": "8 of 8", "same_strongest_shell": true, "mean_change_in_the_largest_principal_value_percent": 29}, "PBEsol": {"overlap_of_the_atoms'_spins": 0.59, "shells_with_the_same_sign_of_a": "8 of 8", "same_strongest_shell": true, "mean_change_in_the_largest_principal_value_percent": 34}}, "host_crystal": {"space_group": "P2/m", "primitive_cell_Å": ["6.6346 0.0248 0.0275", "-1.6479 2.8543 0.0000", "1.6985 0.9806 8.6074"], "supercell_matrix": [[-2, -3, 1], [0, 3, -1], [-1, -3, -1]], "nearest_image_Å": 13.2}, "run_times": ["a rough start in PBEsol or PBEsol+U, an HSE06 relaxation, and the couplings in HSE06 and then in the three other methods, in VASP (168 atoms): 9,143 s on 32 vCPUs (AMD EPYC)."]}